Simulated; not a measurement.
{"formula": "Ca3Fe4Mo6O24", "space_group": "P-1", "property": "band gap", "method": {"name": "HSE06, without phonons or spin–orbit coupling", "program": "dft", "known_error": "In our tests on 44 magnetic insulators of 3d metals, HSE06 missed the measured gap, mostly an edge of absorption, by 0.7 eV on average, and was usually too wide."}, "notes": ["The least direct gap is taken within one spin.", "An atomic sphere holds only a third to three quarters of a 4d or 5d ion's spin.", "Coordinates of k are in the reciprocal axes of the conventional cell.", "The remaining notes are on the crystal's structure and ground state.", "The gap in r²SCAN+U may be too narrow, but a U on Mo or W can also open a gap in a crystal that is really a metal.", "r²SCAN+U can choose the wrong magnetic order, or give one to a crystal that really has none."], "caution": "Some of these results are doubtful; see the notes after them.", "values": {"band_gap_eV": 1.67, "gap_type": "indirect", "valence_top_at": "zone-boundary point k = (0.5, 0, 0)", "conduction_bottom_at": "zone-boundary point k = (0, 0.5, 0)", "least_direct_gap_eV": 1.75, "least_direct_gap_at": "zone-boundary point k = (0, 0.5, 0)", "sizes_of_the_largest_moments_within_atomic_spheres_μB": {"Fe": 3.38, "Mo": 0.38}}, "structure": {"cell": {"a": 7.122, "b": 8.558, "c": 10.458, "alpha": 105.37, "beta": 105.18, "gamma": 106.98}, "sites": [["Ca", "1a", 0, 0, 0], ["Ca", "2i", 0.3322, 0.82, 0.3056], ["Fe", "2i", 0.0268, 0.6989, 0.5067], ["Fe", "2i", 0.3896, 0.4641, 0.1048], ["Mo", "2i", 0.1077, 0.594, 0.8264], ["Mo", "2i", 0.1733, 0.1549, 0.7619], ["Mo", "2i", 0.3739, 0.236, 0.363], ["O", "2i", -0.0029, 0.2552, 0.6717], ["O", "2i", 0.0875, 0.5762, 0.6473], ["O", "2i", 0.1383, 0.5231, 0.1643], ["O", "2i", 0.1585, 0.813, 0.919], ["O", "2i", 0.1364, 0.9489, 0.6442], ["O", "2i", 0.2149, 0.2196, 0.9536], ["O", "2i", 0.1769, 0.0208, 0.2416], ["O", "2i", 0.2707, 0.3497, 0.4711], ["O", "2i", 0.3178, 0.5467, 0.9204], ["O", "2i", 0.4245, 0.8168, 0.535], ["O", "2i", 0.4471, 0.3454, 0.2549], ["O", "2i", 0.4451, 0.2823, 0.7729]], "relaxed_in": "r²SCAN+U (U = 2.5 eV on Fe and 2.7 eV on Mo)", "starting_structure": "a calculated one from the Materials Project"}, "ground_state": {"method": "r²SCAN+U", "program": "dft", "energy_above_hull_meV_per_atom": 121, "band_gap_eV": 1.32, "magnetic_order": "ferrimagnetic", "kind_of_order_is_decided_in_this_method": false}, "notes_on_the_results": {"notes": ["Both edges belong to the minority spin.", "HSE06 can hold up moments and open a false gap in a compound of a 4d or 5d metal that is really a metal, as many ruthenates and molybdates are.", "The remaining notes are on the crystal's structure and ground state.", "The crystal's relaxation moved far from the starting structure.", "Started from a learned potential's guess instead, DFT relaxes the crystal into another form, with space group P-1 and 14.98 Å³ per atom, which is 3 meV per atom lower.", "The magnetic order is undecided, since the lowest states are too close to rank with confidence.", "The gap depends on the order: in r²SCAN+U and on the same k-points, another state, with opposed spins and no net moment, has a gap that is 0.06 eV wider."]}, "run_times": {"this_property": ["HSE06 single point with band energies, 2 runs (37 atoms, 18 k-points, bands at 8 k-points, spin-polarised): 2.4 to 4.1 min each on 32 vCPUs (Intel Xeon).", "PBEsol+U single point, 2 runs (37 atoms, 6 k-points, spin-polarised): 29 to 30 s each on 4 vCPUs (Intel Xeon).", "PBEsol+U search for the lowest filling of the orbitals (37 atoms, 6 k-points, spin-polarised, light settings): 5.5 min on 4 vCPUs (Intel Xeon).", "Together these used 3.9 vCPU-hours."]}}